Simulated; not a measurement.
{"formula": "MgNpO4", "space_group": "Cmmm", "property": "Bader charges", "method": {"name": "r²SCAN+U (U = 1 eV on Np), with Bader's analysis of the density", "program": "our DFT code", "known_error": "In our tests on over 100 crystals, our DFT code's and VASP's mean charges of an element differed by 0.01 e in the median, and by about 0.3 e at most, in perchlorates, where our DFT code's match a calculation with all the electrons."}, "notes": ["A Bader charge is not an oxidation state: in a salt it's usually smaller, and in an alloy it also counts how the atoms share the space.", "Our own script averages the atoms' charges, and gives any maximum of the density on a bond between two like atoms of a non-metal or metalloid to those atoms.", "The values leave out spin–orbit coupling.", "The remaining notes are on the crystal's structure and ground state.", "The ground state's moments on neptunium are the spins alone, without the orbital moments that spin–orbit coupling brings. The real moments on neptunium, and their order, may be quite different, or they may vanish.", "With spin–orbit coupling a gap in r²SCAN+U is usually too narrow, so it needn't be nearer the real one than the gap without.", "r²SCAN+U can choose the wrong magnetic order, or give one to a crystal that really has none."], "values": {"mean_charges_e": {"Mg": 1.78, "Np": 2.86, "O": -1.16}, "mean_basin_volumes_Å3": {"Mg": 4.9, "Np": 14.1, "O": 13.8}}, "structure": {"cell": {"a": 6.48, "b": 6.644, "c": 3.443}, "sites": [["Mg", "2a", 0, 0, 0], ["Np", "2c", 0.5, 0, 0.5], ["O", "4h", 0.2036, 0, 0.5], ["O", "4i", 0, 0.3062, 0]], "relaxed_in": "r²SCAN+U (U = 1 eV on Np)", "starting_structure": "a calculated one, made by putting other elements into a structure from the Materials Project or the Crystallography Open Database and relaxing it with the learned potential PET-OMat"}, "ground_state": {"method": "r²SCAN+U", "program": "our DFT code", "energy_above_hull_meV_per_atom": 0, "magnetic_order": "antiferromagnetic"}, "run_times": {"this_property": ["Our DFT code, r²SCAN+U single point with Bader charges (12 atoms, 256 k-points, spin-polarised): 25 s on 16 vCPUs (Intel Xeon)."]}}